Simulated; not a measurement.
{"formula": "Co2NiRh", "space_group": "I4/mmm", "property": "magnetocrystalline anisotropy and orbital moments", "method": {"name": "r²SCAN with spin–orbit coupling, in the projected form, by second variation, summed by tetrahedra", "program": "dft", "known_error": "On 20 ferromagnetic metals in our tests, given their measured structures and orders, it had the measured easy direction for 16 and the anisotropy constant within a factor of two for 10, but another order can reverse its sign. r²SCAN has no unique form for spins that can tilt. On 60 random magnets with small cells, in the DFT code but with smearing, older PAW data and coarser k-meshes, the spin–orbit part in its multicollinear form, which we trust less, differed from the projected form's by a median of 21%, and had the other sign for 6. In the projected form, second variation came within 10% of self-consistent runs for 56 of the 58 of those that had both."}, "notes": ["The anisotropy is for 0 K, and includes the dipolar energy. We haven't tested the orbital moments against measurements.", "The remaining notes are on the crystal's structure and ground state.", "r²SCAN puts the magnetic metals Cr, Fe and Co too low in energy beside many of their compounds, so one that has been made can seem unstable, most of all where that element is among its competing phases.", "r²SCAN can give a metal moments that are too large, or that the real one lacks, and can choose the wrong order."], "caution": "The crystal's structure or ground state is in some doubt; see the notes after the results.", "values": {"anisotropy_constant_MJ_per_m3": -0.89, "anisotropy_energy_meV_per_magnetic_atom": -0.087, "easy_plane_at_right_angles_to": "c", "direction_is_clear_of_the_k_point_error": true, "field_that_turns_it_out_of_the_plane_T": 1.6, "spin_magnetisation_T": 1.42, "orbital_moments_μB": {"spins along c": {"Co": 0.086, "Ni": 0.042, "Rh": 0.051}, "spins along a": {"Co": 0.087, "Ni": 0.052, "Rh": 0.061}}}, "structure": {"cell": {"a": 3.623, "c": 7.164}, "sites": [["Co", "4d", 0, 0.5, 0.25], ["Ni", "2a", 0, 0, 0], ["Rh", "2b", 0, 0, 0.5]], "relaxed_in": "r²SCAN", "starting_structure": "a calculated one from the Alexandria database"}, "ground_state": {"method": "r²SCAN", "program": "dft", "energy_above_hull_meV_per_atom": 23, "magnetic_order": "ferromagnetic"}, "notes_on_the_results": {"notes": ["Spin–orbit coupling is added to the collinear state by second variation. In r²SCAN the spin moments within atomic spheres are Co 2.16, Ni 0.85, Rh 0.89 μB. The magnetic atoms are taken to be those of Co and Ni.", "The spins lie in the plane at right angles to c. Along c they cost 0.087 meV per magnetic atom more, so K = −0.89 MJ/m³, to within about 0.05 from the k-points and how they are summed.", "In meV per magnetic atom, the energy along a less that along c is made of −0.087 from spin–orbit coupling in second variation with smearing, +0.007 from removing the smearing and −0.007 from the dipolar fields between the atoms (without a sample's shape). Half the change in each element's spin–orbit energy is Co −0.062, Ni −0.072, Rh +0.048. That splits what two elements cause together equally between them, and would add up to the first part if second order were exact.", "Orbital moments are means over a site's atoms, projected on orthogonalised (Löwdin) atomic orbitals, in second variation, and positive where parallel to the atom's spin.", "As a magnet it has no easy axis, and so no magnetic hardness.", "The dipolar part is summed over the spin density of the run without spin–orbit coupling. It leaves out each atom's field on itself, taking an atom to be all the points that lie nearest to it.", "In its projected form, r²SCAN sees the spin density only along the direction that is being tested, so a tilt of the spins away from that direction has no exchange field.", "The finest k-mesh has 23,328 points. The directions' energies are summed on it by tetrahedra, which have no smearing but converge more slowly with the k-mesh. The density, the spin and orbital moments and the elements' shares have a Gaussian smearing of 0.1 eV. The PAW data and the cutoff, of 561 eV, are the defaults of the DFT code.", "The remaining notes are on the crystal's structure and ground state.", "The ground state leaves out spin–orbit coupling, which is strong on Rh, and can change or remove the moments, and with them the order and any gap."]}, "run_times": {"this_property": ["r²SCAN single point (4 atoms, 864 k-points, spin-polarised): 14 s on 4 vCPUs (Intel Xeon).", "NumPy and SciPy, dipolar sum over the spin density: 2 s on 4 vCPUs (Intel Xeon).", "r²SCAN single point with force-theorem magnetic anisotropy, continued from the converged state, 2 runs (4 atoms, 864 k-points, spin-polarised): 94 s (6,912-point k-mesh for the non-self-consistent bands) and 3.5 min (23,328-point k-mesh for the non-self-consistent bands) on 4 vCPUs (Intel Xeon).", "Together these used 21 vCPU-minutes."]}}